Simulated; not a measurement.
{"formula": "Ge2B2O5", "space_group": "P1", "property": "lattice thermal conductivity", "of": {"temperature_K": 600}, "method": {"name": "the phonons' Boltzmann equation with three-phonon, four-phonon and isotope scattering, and wave-like tunnelling between branches, on forces from r²SCAN", "program": "The DFT code, phono3py 4.13 and FourPhonon 1.3, with our own scripts for the force constants", "known_error": "In our test of r²SCAN near 300 K on 7 crystals with such strongly damped phonons, it was typically a factor of 1.4 from the measured value, and mostly too low."}, "notes": ["The crystal is taken as perfectly ordered, and any mixing of its elements on one kind of site, as in a solid solution, would usually lower the conductivity, and greatly if their masses differ widely.", "The conductivity is a mean over directions, for the perfect lattice as it is at 0 K, whether or not that survives to this temperature.", "The force constants were fitted to the forces in 296 randomly displaced supercells, with Born charges found by perturbation theory with r²SCAN.", "The strongest bonds set the cubic forces' share, which says little of a loosely held atom.", "The carriers' medians are weighted by the heat that each mode carries, and that of the free path needn't be the product of the other two. These medians follow whichever modes still carry the heat, so more scattering can raise them.", "The carriers' speed along a direction is only its part that way, and the figures that name no direction are of the mean.", "Branches are counted from the lowest at each wavevector.", "The phonons' mesh has 245 wavevectors, and a listed mode's share of the heat is that of all its equivalent wavevectors together. The modes nearest Γ also stand for the longer waves that the mesh misses, so their shares, and those of the lowest frequencies, depend on the mesh. The four-phonon rates are sampled at random, so the lifetime and share of a mode that is scattered mostly that way can be far off.", "Tunnelling between branches is in the conductivity, and is left out of the shares of the heat and of the medians.", "An element's sites are numbered in the order in which the structure lists them.", "Wavevectors q are in the reciprocal axes of the conventional cell.", "The remaining notes are on the crystal's structure and ground state.", "The gap in r²SCAN is typically 20 to 30% too narrow, by our tests."], "caution": "Some of these results are doubtful; see the notes after them.", "values": {"conductivity_W_per_m_K": 1.7, "conductivity_by_axis_W_per_m_K": {"a": 1.4, "b": 1.3, "c": 2.3}, "principal_conductivities_W_per_m_K": [1.2, 1.5, 2.3], "isotopically_pure_conductivity_W_per_m_K": 1.7, "conductivity_in_100_nm_grains_W_per_m_K": 1.4, "conductivity_by_axis_within_one_100_nm_grain_W_per_m_K": {"a": 1.2, "b": 1.1, "c": 2.0}, "frequency_below_which_heat_is_carried_in_100_nm_grains_cm-1": {"50%": 49, "90%": 253}, "percent_of_heat_by_the_lowest_three_branches_in_100_nm_grains": 81, "lattice_thermal_diffusivity_mm2_per_s": 0.58, "isochoric_heat_capacity_MJ_per_m3_K": 2.88, "heat_carriers": {"median_free_path_nm": 20, "median_speed_km_per_s": 3.0, "median_lifetime_ps": 5.4, "percent_of_heat_capacity_that_carries_half_the_heat": 0.26}, "heat_carriers_along_the_best_direction": {"median_speed_km_per_s": 2.7, "median_lifetime_ps": 4.9, "percent_of_heat_capacity_that_carries_half_the_heat": 0.2}, "heat_carriers_along_the_worst_direction": {"median_speed_km_per_s": 1.7, "median_lifetime_ps": 6.8, "percent_of_heat_capacity_that_carries_half_the_heat": 0.15}, "frequency_below_which_heat_is_carried_cm-1": {"50%": 41, "90%": 162}, "percent_of_heat_by_frequency_cm-1": {"0 to 50": 59, "50 to 100": 28, "100 to 150": 2, "150 to 200": 2, "200 to 250": 1, "250 to 300": 1, "300 to 350": 1, "350 to 400": 1, "400 to 450": 1, "450 to 500": 1, "over 500": 5}, "percent_of_heat_by_branch": {"1": 29, "2": 33, "3": 23, "4": 1, "5": 1, "6": 0, "7 to 81": 13}, "modes_that_carry_the_most_heat": [{"branch": 2, "at": "q = (1/7, 0, 0)", "equivalent_wavevectors": 2, "frequency_cm-1": 28, "speed_km_per_s": 3.6, "lifetime_ps": 23, "percent_of_heat": 5.1}, {"branch": 3, "at": "q = (0, 0, 1/5)", "equivalent_wavevectors": 2, "frequency_cm-1": 52, "speed_km_per_s": 5.0, "lifetime_ps": 7.8, "percent_of_heat": 4.0}, {"branch": 1, "at": "q = (1/7, 0, 0)", "equivalent_wavevectors": 2, "frequency_cm-1": 16, "speed_km_per_s": 3.0, "lifetime_ps": 24, "percent_of_heat": 3.6}, {"branch": 2, "at": "q = (0, 0, 1/5)", "equivalent_wavevectors": 2, "frequency_cm-1": 34, "speed_km_per_s": 3.7, "lifetime_ps": 13, "percent_of_heat": 3.5}, {"branch": 2, "at": "q = (0, 1/7, 0)", "equivalent_wavevectors": 2, "frequency_cm-1": 23, "speed_km_per_s": 3.1, "lifetime_ps": 22, "percent_of_heat": 3.2}, {"branch": 1, "at": "q = (0, 0, 1/5)", "equivalent_wavevectors": 2, "frequency_cm-1": 28, "speed_km_per_s": 3.1, "lifetime_ps": 16, "percent_of_heat": 3.1}, {"branch": 2, "at": "q = (1/7, 1/7, 0)", "equivalent_wavevectors": 2, "frequency_cm-1": 27, "speed_km_per_s": 3.0, "lifetime_ps": 19, "percent_of_heat": 2.9}, {"branch": 3, "at": "q = (1/7, 0, 0)", "equivalent_wavevectors": 2, "frequency_cm-1": 36, "speed_km_per_s": 4.3, "lifetime_ps": 8.5, "percent_of_heat": 2.6}], "heat_capacity_weighted_anharmonic_linewidth_percent_of_frequency": 4.9, "cubic_forces_at_classical_thermal_displacements_percent_of_harmonic": 17, "four_phonon_percent_of_heat_carrying_phonons_scattering": 17, "tunnelling_percent_of_conductivity": 38}, "structure": {"cell": {"a": 6.598, "b": 7.088, "c": 7.686, "alpha": 76.7, "beta": 77.34, "gamma": 72.99}, "sites": [["Ge", "1a", 0, 0, 0], ["Ge", "1a", 0.0089, 0.0048, 0.5608], ["Ge", "1a", 0.1964, 0.4767, 0.3283], ["Ge", "1a", 0.5742, 0.9686, 0.8607], ["Ge", "1a", 0.6972, 0.4609, 0.6096], ["Ge", "1a", 0.7679, 0.4244, 0.1838], ["B", "1a", 0.0496, 0.6087, 0.7993], ["B", "1a", 0.1962, 0.2749, 0.699], ["B", "1a", 0.2046, 0.3166, 0.0078], ["B", "1a", 0.5095, 0.8182, 0.4039], ["B", "1a", 0.5388, 0.1186, 0.1699], ["B", "1a", 0.5529, 0.1175, 0.4889], ["O", "1a", 0.0129, 0.235, 0.0799], ["O", "1a", 0.0551, 0.1361, 0.7403], ["O", "1a", 0.0743, 0.4855, 0.6781], ["O", "1a", 0.1238, 0.5327, 0.96], ["O", "1a", 0.3227, 0.229, 0.8467], ["O", "1a", 0.3331, 0.2558, 0.521], ["O", "1a", 0.3383, 0.2793, 0.1468], ["O", "1a", 0.4924, 0.9245, 0.2339], ["O", "1a", 0.5086, 0.62, 0.4498], ["O", "1a", 0.542, 0.9111, 0.531], ["O", "1a", 0.6438, 0.1731, 0.2977], ["O", "1a", 0.6868, 0.1083, 0.9946], ["O", "1a", 0.686, 0.139, 0.6125], ["O", "1a", 0.9134, 0.4036, 0.3877], ["O", "1a", 0.9455, 0.8077, 0.7632]], "relaxed_in": "r²SCAN", "starting_structure": "a guess, made by putting other elements into another crystal's structure, and relaxing or resizing it with learned potentials"}, "ground_state": {"method": "r²SCAN", "program": "dft", "energy_above_hull_meV_per_atom": 100, "magnetic_order": "none"}, "notes_on_the_results": {"notes": ["The direction of the lowest principal value lies 34° from b.", "The conductivity would be 15% higher without four-phonon scattering, and unchanged in the relaxation-time approximation.", "Our own correction for the longest sound waves, which phono3py's mesh samples poorly, gives 14% of the conductivity.", "The grains' walls are taken to scatter every phonon. The conductivity in grains includes 0.63 W/(m K) of tunnelling, which was calculated again with the walls' scattering added to the modes' widths. The values by axis within one grain include tunnelling.", "Tunnelling isn't calculated again for the mean values without four-phonon scattering and with one isotope of each element, but is held at 0.63 W/(m K).", "By the fitted force constants, the lowest optical mode at Γ is 92 cm⁻¹, with 74% of its kinetic energy on Ge (30% on Ge5 and 11% on Ge6) and 23% on O; and the lowest mode of the waves that double the cell, at q = (1/2, 1/2, 0), is 23 cm⁻¹, with 48% of its kinetic energy on O, 40% on Ge (13% on Ge4 and 11% on Ge6) and 12% on B. Under 40 cm⁻¹ the fit can be off by tens of cm⁻¹, and can hide a weak instability. A mode can be low because its atoms are heavy, so these shares needn't show which atom is held most loosely.", "At 600 K its phonons are strongly damped. Heat then also shifts their frequencies, which is left out, and can change the value by a third or more.", "A separate calculation of its harmonic spectrum, by frozen waves, found no imaginary mode at its own wavevectors."]}, "run_times": {"this_property": ["Drawing of randomly displaced supercells: 9 s on 4 vCPUs (AMD EPYC).", "r²SCAN single point, 300 runs: from 4 s (108 atoms, 2 k-points) to 55 s (135 atoms, 4 k-points) on 16 vCPUs, summing to 43 min.", "r²SCAN DFPT permittivity and Born charges with their ground state (27 atoms, 36 k-points, further k-points of its own for the field's response): 39 s on 16 vCPUs (Intel Xeon).", "phono3py and FourPhonon, phonon Boltzmann transport with three-phonon scattering and randomly sampled four-phonon processes, after a fit of force constants to given forces (27 atoms, 245 three-phonon q-points): 2.1 h on 16 vCPUs (Intel Xeon).", "Together these used 45 vCPU-hours."]}}